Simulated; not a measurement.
{"formula": "MgV4O8", "space_group": "C2", "property": "magnetic ordering temperature, exchange couplings and magnons", "method": {"name": "r²SCAN+U (U = 1 eV on V) fit to collinear orders' energies, with a classical Monte Carlo", "program": "The DFT code and UppASD 6.0.2", "known_error": "On oxides and fluorides with a U it was mostly too low, and came within a quarter of the measured ordering temperature for 7 of 9 in our first test but only 1 of 11 in a second, where it gave 0.1 to 2 times the measured one, and it was far too high for a ferromagnetic iodide."}, "notes": ["The couplings are from the energies of collinear orders, with the relaxed crystal held. 87 runs were made, in cells of up to 52 atoms. The k-meshes have 32 to 72 points.", "The magnons are from linear spin-wave theory without anisotropy.", "The Curie–Weiss temperature is much rougher than an ordering temperature, and can have the wrong sign where couplings compete.", "A coupling's neighbours are the number of such pairs that an atom of its first site has, on average.", "With a U the couplings and magnons may still be too strong. Classical spins order too low, which can hide that in the temperature.", "An element's sites are numbered as they come in the structure.", "The remaining notes are on the crystal's structure and ground state.", "The crystal's structure is within 0.1 Å of space group Imm2.", "In our tests on oxides, the gap in r²SCAN with a U missed measured ones by 0.5 eV on average, and was about as often too wide as too narrow.", "r²SCAN+U can choose the wrong magnetic order, or give one to a crystal that really has none.", "With a U, an order of the d orbitals can distort a crystal far more than it really does."], "caution": "The crystal's structure or ground state is in some doubt; see the notes after the results.", "values": {"neel_temperature_K": 78, "mean_field_temperature_K": 195, "curie_weiss_temperature_K": 37, "model_keeps_the_order": true, "magnon_bandwidth_meV": 144, "fastest_magnon_speed_km_per_s": 8.5, "slowest_magnon_speed_km_per_s": 3.7, "mean_spins_with_what_they_induce_μB": {"V1": 1.0, "V2": 2.0}, "chief_couplings": [{"pair": "V1–V2", "distance_Å": 2.82, "neighbours": 2, "spins": "parallel", "J_meV": 18.7}, {"pair": "V1–V2", "distance_Å": 3.02, "neighbours": 1, "spins": "parallel", "J_meV": 1.8}, {"pair": "V1–V2", "distance_Å": 3.05, "neighbours": 1, "spins": "opposed", "J_meV": 1.5}, {"pair": "V1–V2", "distance_Å": 5.08, "neighbours": 1, "spins": "opposed", "J_meV": 0.47}, {"pair": "V1–V2", "distance_Å": 5.08, "neighbours": 1, "spins": "opposed", "J_meV": 0.29}, {"pair": "V1–V2", "distance_Å": 5.11, "neighbours": 1, "spins": "opposed", "J_meV": 0.7}, {"pair": "V1–V2", "distance_Å": 5.21, "neighbours": 1, "spins": "opposed", "J_meV": 0.23}, {"pair": "V1–V2", "distance_Å": 5.33, "neighbours": 1, "spins": "opposed", "J_meV": 0.21}, {"pair": "V2–V2", "distance_Å": 2.95, "neighbours": 1, "spins": "opposed", "J_meV": -9.6}, {"pair": "V2–V2", "distance_Å": 3.14, "neighbours": 1, "spins": "parallel", "J_meV": -14.6}, {"pair": "V2–V2", "distance_Å": 4.98, "neighbours": 2, "spins": "parallel", "J_meV": -0.17}, {"pair": "V2–V2", "distance_Å": 5.01, "neighbours": 2, "spins": "opposed", "J_meV": -0.15}, {"pair": "V2–V2", "distance_Å": 5.86, "neighbours": 2, "spins": "opposed", "J_meV": -2.1}, {"pair": "V2–V2", "distance_Å": 6.09, "neighbours": 2, "spins": "opposed", "J_meV": -0.8}, {"pair": "V1–V1", "distance_Å": 2.97, "neighbours": 1, "spins": "parallel", "J_meV": 12.3}, {"pair": "V1–V1", "distance_Å": 3.0, "neighbours": 1, "spins": "opposed", "J_meV": -10.9}, {"pair": "V1–V1", "distance_Å": 5.97, "neighbours": 2, "spins": "opposed", "J_meV": -0.6}, {"pair": "V1–V1", "distance_Å": 6.09, "neighbours": 2, "spins": "opposed", "J_meV": -0.14}, {"pair": "V1–V1", "distance_Å": 6.81, "neighbours": 1, "spins": "parallel", "J_meV": -0.21}]}, "structure": {"cell": {"a": 8.502, "b": 7.995, "c": 5.974, "beta": 134.23}, "sites": [["Mg", "2a", 0, 0, 0], ["V", "4c", 0.0001, 0.6096, 0.7513], ["V", "4c", 0.2424, 0.8826, 0.7447], ["O", "4c", 0.0023, 0.8635, 0.7278], ["O", "4c", 0.0034, 0.3893, 0.2258], ["O", "4c", 0.2076, 0.6189, 0.2069], ["O", "4c", 0.222, 0.631, 0.7202]], "relaxed_in": "r²SCAN+U (U = 1 eV on V)", "starting_structure": "a calculated one from the Materials Project"}, "ground_state": {"method": "r²SCAN+U", "program": "dft", "energy_above_hull_meV_per_atom": 83, "magnetic_order": "antiferromagnetic"}, "notes_on_the_results": {"notes": ["They are fitted to E = −Σ J e·e over pairs of unit vectors, so a positive J favours parallel spins. There are 47 couplings, out to 7.5 Å, which take in those of longer bonds. Of the couplings, 27 are too small to tell from none, and taken as none. The fit has no separate term for 2 bonds within that reach. The fit misses the energies by 0.18 meV per spin, where those energies span 54 meV per spin.", "All of one atom's couplings add up to: V1 +60.4, V2 +36.8 meV. In such a sum each counts as positive where it favours this order. In the model, parallel spins lie 11 meV per spin above this order, with the structure held.", "In the model this order is stable against every small turn, so no spiral, canting or other order lies lower.", "With the same couplings, quantum spins that all had one S would have mean-field and Curie–Weiss temperatures (S + 1)/S times as large as these classical ones. But the model's moments differ in size, and if the real spins do too, no such factor holds.", "The remaining notes are on the crystal's structure and ground state.", "The crystal's relaxation began in space group Imm2 with 13 atoms in the primitive cell, and didn't keep that symmetry.", "Another structure of this formula, one from the Materials Project in space group C2/m, lies 16 meV per atom below the crystal."]}, "run_times": {"this_property": ["r²SCAN+U single point, 87 runs (spin-polarised): from 12 s (26 atoms, 72 k-points) to 3.3 min (52 atoms, 32 k-points) on 16 vCPUs, summing to 82 min.", "UppASD, classical Heisenberg Monte Carlo temperature scan with the model's ground state and spin waves (8 spins and 70 couplings per cell, supercells of some thousands of spins): 17 s on 16 vCPUs (Intel Xeon).", "Together these used 22 vCPU-hours."]}}